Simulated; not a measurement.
{"formula": "Cs3Sb2Br9", "space_group": "P-3m1", "property": "the gap's shift by zero-point motion and by warming, and its slope", "method": {"name": "the gap with temperature, starting from the crystal as relaxed in r²SCAN+rVV10", "program": "VASP 6.6.1; our DFT code; the learned potential PET-OMAD", "settings": {"functional": "r2SCAN"}, "run_in": "r²SCAN", "in_general": "Second-order perturbation theory (Allen, Heine and Cardona, non-adiabatic) shifts the ground state's band edges by PBEsol's or r²SCAN's harmonic phonons, corrected for long polar waves. Thermal expansion comes from a learned potential, which relaxes the crystal itself, and its effect from the ground state's method. Anharmonicity, spin–orbit coupling and excitons are omitted. PBE's zero-point shifts mostly lie within 25% of measured ones (Miglio and others, 2020), and slopes are usually too gentle. A run that names no functional takes r²SCAN where the tool allows that for the crystal, and otherwise PBEsol. In our tests on 15 crystals, r²SCAN's zero-point shifts were 40% over measured ones at the median. PBEsol's shifts are ABINIT's or Quantum ESPRESSO 7.5's, with our own pseudopotentials. r²SCAN's are VASP's, from displaced supercells. Our scripts join the sums and work out α, the expansion, supercells' force constants and, outside ABINIT, the longest waves."}, "values": {"zero-point_shift_of_the_gap_with_r²SCAN's_phonons_in_meV": null, "shift_of_the_gap_at_300_K_from_the_static_crystal's_with_r²SCAN's_phonons_in_meV": null, "change_of_the_gap_with_temperature_near_300_K_with_r²SCAN's_phonons_in_meV/K": null, "change_of_the_gap_with_temperature_near_300_K_at_a_fixed_lattice_with_r²SCAN's_phonons_in_meV/K": -0.497, "zero-point_shift_of_the_gap_at_a_fixed_lattice_with_r²SCAN's_phonons_in_meV": -158, "shift_of_the_gap_at_300_K_at_a_fixed_lattice_with_r²SCAN's_phonons_in_meV": -252, "band_gap_at_300_K_with_r²SCAN's_phonons_in_eV": null, "Fröhlich_coupling_α_of_the_more_strongly_coupled_carrier_with_r²SCAN's_phonons": 5.4}, "structure": {"cell": {"a": 7.829, "c": 9.668}, "sites": [["Cs", "1a", 0, 0, 0], ["Cs", "2d", "1/3", "2/3", 0.3305], ["Sb", "2d", "1/3", "2/3", 0.8087], ["Br", "3e", 0.5, 0, 0], ["Br", "6i", 0.1676, 0.8324, 0.6602]], "relaxed_in": "r²SCAN+rVV10", "starting_structure": "a measured one from the Crystallography Open Database"}, "notes_on_the_results": {"notes": ["The gap with temperature, by the non-adiabatic theory of Allen, Heine and Cardona in VASP, with r²SCAN's electrons and harmonic phonons in the ground state's own cell. Between the ground state's band edges this calculation has a gap of 2.03 eV.", "At a fixed lattice, zero-point motion moves the valence edge (at Γ) by +78 meV and the conduction edge (at Γ) by −80, and so the gap by −158. At 300 K these are +50, −203 and −252 meV.", "For comparison, the long-range field of polar phonons alone would bind a hole by 94 meV (α = 5.4, with ⟨√m⟩² = 1.7 electron masses), and an electron by 43 meV (α = 2.5, with ⟨√m⟩² = 0.36 electron masses). That is Fröhlich's αħω, with ε∞ = 4.3, ε₀ = 10.9 and a mean polar phonon of 17 meV. The Born charges and ε∞ are by perturbation theory in our DFT code, with r²SCAN.", "The phonons' mean energy is 10 meV. The atoms' root mean square displacements along one axis at 0 and 300 K are, in pm: Br 6.0 and 19.4; Sb 4.1 and 12.6; Cs 5.7 and 20.0.", "The thermal expansion is left out, since in the learned potential PET-OMAD, which relaxes the structure in place of DFT, some modes change so steeply with strain that the approximation fails by 300 K, as it does near a soft mode or in a very anharmonic crystal. Taken at face value it gives a mean linear coefficient of 77.4 × 10⁻⁶/K.", "Without the expansion there are no totals. At a fixed lattice, the gap changes by −0.497 meV/K near 300 K.", "The phonons were calculated in one supercell, of 84 atoms and with one wave vector for its electrons, and interpolated to a mesh of 10×10×8, with a correction for longer polar waves. Halving that mesh moves the shifts at 0 and 300 K by 43 and 22 meV, and the slope by 0.10 meV/K, so they are rough. Another valley lies close to the conduction edge, and may shift differently. The sum's broadening, of 20 meV, makes the polar phonons' part of the slope a tenth or two too steep. Br and Cs move so far that anharmonicity, which is left out, probably matters at 300 K. Spin–orbit coupling is left out, which with Sb can change an edge and its shift."]}, "run_times": {"this_calculation": ["Our DFT code, r²SCAN single point (14 atoms, 36 k-points): 9 s on 4 vCPUs (AMD EPYC).", "Our DFT code, r²SCAN DFPT permittivity and Born charges with their ground state (14 atoms, 36 k-points, 36-point k-mesh for the density and further k-points of its own for the field's response): 20 s on 16 vCPUs (AMD EPYC).", "The learned potential PET-OMAD, relaxation, and quasi-harmonic phonons in supercells (14-atom unit cell): 81 s on 4 vCPUs (AMD EPYC).", "Our DFT code, r²SCAN+rVV10 single point with band energies, 2 runs (14 atoms, 18 k-points): 10 s (bands at 5 k-points) and 13 s (bands at 12 k-points) on 4 vCPUs (AMD EPYC)."]}}